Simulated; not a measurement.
{"formula": "Hf4ZnGeC2", "space_group": "P-6m2", "property": "plasma frequency and Fermi velocity", "method": {"name": "r²SCAN", "program": "The DFT code and BoltzTraP2 26.3.1", "known_error": "In our tests on 28 metals, its plasma frequencies missed the measured ones by 13% in the median and were mostly too high, most of all in the magnets Fe and FeSn, at 1.7 and 2.6 times the measured."}, "notes": ["BoltzTraP2 interpolated the bands from 2240 irreducible k-points. The sums over the Fermi surface are at 300 K, without spin–orbit coupling. The plasma frequency is Drude's, unscreened. All electrons are taken to have one mean free path λ, which isn't calculated. Correlations that make electrons heavier are left out."], "structure": {"cell": {"a": 3.28, "c": 13.793}, "sites": [["Hf", "2g", 0, 0, 0.3454], ["Hf", "2h", "1/3", "2/3", 0.1638], ["Zn", "1a", 0, 0, 0], ["Ge", "1d", "1/3", "2/3", 0.5], ["C", "2i", "2/3", "1/3", 0.2547]], "relaxed_in": "r²SCAN", "starting_structure": "a calculated one from the Open Quantum Materials Database"}, "values": {"plasma_frequency_eV": 3.71, "rms_fermi_velocity_1e5_m_per_s": 4.63, "resistivity_times_mean_free_path_1e-16_ohm_m2": 18.8, "lowest_plasma_frequency_eV": 1.31, "highest_plasma_frequency_eV": 4.45, "resistivity_times_mean_free_path_along_best_axis_1e-16_ohm_m2": 13.5, "resistivity_times_mean_free_path_along_worst_axis_1e-16_ohm_m2": 91.6}, "ground_state": {"method": "r²SCAN", "program": "dft", "energy_above_hull_meV_per_atom": 90, "magnetic_order": "none"}, "notes_on_the_results": {"notes": ["The plasma frequency is 4.45 eV in the ab plane and 1.31 along c, with a root mean square of 3.71. On their own k-mesh, these sums have 0.40 states per eV and atom at the Fermi level.", "The resistivity times λ is 13.5 × 10⁻¹⁶ Ω m² in the ab plane and 91.6 along c, with a harmonic mean of 18.8."]}, "run_times": {"this_property": ["r²SCAN single point with band energies, 2 runs (8 atoms, 432 k-points): 24 s (bands at 72 k-points) and 30 s (bands at 132 k-points) on 4 vCPUs (AMD EPYC).", "r²SCAN single point with band energies, 7 runs (8 atoms, 432 k-points): from 16 s (bands at 320 k-points) to 62 s (bands at 2,240 k-points) on 16 vCPUs (AMD EPYC), summing to 3.2 min.", "BoltzTraP2, band interpolation and Boltzmann transport, 5 runs (8 atoms, 5 bands): from 4 s (72 irreducible k-points) to 37 s (2,240 irreducible k-points) on 4 vCPUs (Intel Xeon), summing to 59 s.", "Together these used 59 vCPU-minutes."]}}